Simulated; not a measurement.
{"formula": "SiS1.778Se0.222", "space_group": "Ibam", "property": "random alloy", "of": {"alloy": "Si(S1-xSex)2", "x": 0.111}, "method": {"name": "r²SCAN+rVV10 on a special quasirandom cell of 108 atoms, at 0 K and without the entropy of mixing; the gap is HSE06's without spin–orbit coupling, self-consistent on one k-point, plus what a dense mesh adds in the end members, and with degenerate band edges averaged", "program": "The DFT code, and icet 4.0 for the arrangement", "known_error": "In our tests on 150 semiconductors to which it gave 1 to 4 eV, HSE06 missed the measured gap by 0.3 eV on average, and was up to about 1 eV too narrow in ionic ones; in 15 alloys, mostly of tetrahedral semiconductors, its bowing was 0.2 eV off on average."}, "notes": ["The distances are means over each shared site's 2 nearest atoms.", "Our list of phases has no other structure of this formula, so none was compared.", "Coordinates of k are in the reciprocal axes of the conventional cell."], "structure": {"cell": {"a": 5.573, "b": 9.608, "c": 5.557}, "sites": [["Si", "4a", 0, 0, 0.25], [{"S": 0.889, "Se": 0.111}, "8j", 0.2115, 0.1186, 0]], "relaxed_in": "r²SCAN+rVV10", "starting_structure": "one between the relaxed SiS2 and SiSe2, both begun in the structure of SiS2, which is a measured one from the Crystallography Open Database"}, "values": {"band_gap_eV": 3.61, "band_gap_with_spin_orbit_eV": 3.61, "gap_type": "indirect", "valence_top_at": "near k = (0.55, 0, 0)", "conduction_bottom_at": "near k = (0, 1, 0.17)", "least_direct_gap_eV": 3.97, "gaps_to_the_conduction_edge_at_other_points_eV": {"zone-boundary point k = (0, 1, 0)": 3.64}, "bowing_at_this_x_eV": 1.1, "end_members_gaps_in_this_structure_eV": {"SiS2": 3.84, "SiSe2": 2.64}, "mixing_energy_meV_per_atom": 1.9, "interaction_parameter_eV_per_shared_site": 0.028, "formation_energy_eV_per_atom": -0.716, "density_g_per_cm3": 2.29, "volume_Å3_per_atom": 24.8, "volume_above_vegards_law_percent": 0.3, "mean_nearest_neighbour_distances_Å": {"Si–S": 2.13, "Si–Se": 2.27}}, "ground_state": {"method": "r²SCAN+rVV10", "program": "dft", "energy_above_hull_meV_per_atom": 9}, "notes_on_the_results": {"notes": ["The bowing is of the gap from near k = (0.55, 0, 0) to near k = (0, 1, 0.17), which is 3.84 eV in SiS2 and 2.72 in SiSe2.", "Among measured and predicted phases the hull is of SiS2 (P2_1/c) and SiSe2 (P2_1/c), and lies 7 meV per atom below the end members in this structure, from which the mixing energy is taken.", "The structure is the supercell's average, in SiS2's symmetry, and the atoms lie up to 0.18 Å from its sites. A learned potential took the relaxation's first steps, and DFT finished it.", "The formation energy is relative to diamond Si, orthorhombic S₈ and trigonal Se.", "The SiS₂ on the hull lies 7 meV per atom below a measured form, which is in space group Ibam (COD 1010272).", "The SiSe₂ on the hull lies 15 meV per atom below a measured form, which is in space group Ibam (COD 2107125)."]}, "run_times": {"this_property": ["r²SCAN+rVV10 single point, 4 runs (6 atoms): from 4 s (72 k-points, spin-polarised) to 11 s (144 k-points) on 4 vCPUs (AMD EPYC), summing to 32 s.", "r²SCAN+rVV10 relaxation, 4 runs (6 atoms): from 5 s (245 k-points, 2 steps) to 13 s (72 k-points, 10 steps) on 4 vCPUs (AMD EPYC), summing to 31 s.", "r²SCAN+rVV10 relaxation, 2 runs: 7 s (6 atoms, 245 k-points, 2 steps) and 2.3 min (108 atoms, 2×2×2 k-mesh, 6 steps) on 16 vCPUs (AMD EPYC).", "r²SCAN+rVV10 single point with band energies, 6 runs (6 atoms): from 4 s (72 k-points, bands at 11 k-points) to 8 s (72 k-points, bands at 78 k-points) on 4 vCPUs (AMD EPYC), summing to 34 s.", "r²SCAN+rVV10 single point with band energies (108 atoms, 1 k-point, bands at 4 k-points): 26 s on 16 vCPUs (AMD EPYC).", "The learned potential PET-MAD, first guess at the structure, which DFT may not use (6 atoms): 12 s on 4 vCPUs (AMD EPYC).", "The learned potential PET-MAD, relaxations of the shaken end members, with the choice of their supercell (108 atoms): 2.9 min on 4 vCPUs (AMD EPYC).", "HSE06 single point with band energies, 4 runs (6 atoms, bands at 5 k-points): from 7 s (32 k-points) to 19 s (18 k-points) on 16 vCPUs (AMD EPYC), summing to 51 s.", "icet and the learned potential PET-MAD, search for a special quasirandom structure, and its relaxation to start DFT from (108 atoms): 46 s on 4 vCPUs (Intel Xeon).", "r²SCAN+rVV10+SOC single point with band energies, 2 runs (6 atoms, 18 k-points, bands at 5 k-points): 7 to 10 s each on 4 vCPUs (AMD EPYC).", "HSE06 single point with unfolded bands (108 atoms, 1 k-point, bands at 3 k-points): 9.6 min on 32 vCPUs (AMD EPYC).", "Together these used 6.5 vCPU-hours.", "Its runs, timed or not, include those on its pure end members."]}}